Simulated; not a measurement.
{"material": "amorphous In₅₈Sn₃₃Ga₉ oxide", "nominal_atomic_percent": {"Ga": 3.38, "In": 21.76, "O": 62.48, "Sn": 12.38}, "how_its_cells_were_made": "The learned potential PET-MAD-S 1.6 cooled 6 melts of about 100 atoms (starting temperature 3600 to 4300 K) at 79 to 94 K/ps, with its pressure corrected to DFT's, to 45% of their starting temperature, and then to 300 K in a few ps. VASP, in r²SCAN+rVV10 without spin, then relaxed each glass's atoms and volume at 0 K. Springs kept the hot anions from pairing. So fast a quench leaves more disorder than a real glass has, and the composition may really crystallise or unmix.", "cell": "Number 1 of 6. One cell's values scatter about the glass's.", "atoms_in_the_cell": {"Ga": 3, "In": 21, "O": 60, "Sn": 12}, "structure": {"method": "A learned potential's quench, last relaxed in r²SCAN+rVV10 by our DFT code.", "cubic_cell_side_angstrom": 10.752, "positions_angstrom": {"Ga": [[1.65, 3.76, 7.5], [7.28, 9.64, 1.74], [9.75, 10.56, 4.01]], "In": [[6.75, 1.28, 4.27], [0.05, 5.43, 2.94], [9.57, 3.0, 5.26], [2.13, 10.39, 3.22], [9.27, 6.85, 0.3], [5.72, 9.83, 9.04], [10.2, 3.52, 9.27], [4.89, 1.07, 1.58], [7.17, 5.11, 8.95], [3.79, 5.37, 2.56], [1.15, 8.71, 8.25], [1.96, 5.79, 10.45], [2.61, 1.06, 9.03], [9.44, 5.9, 7.07], [7.96, 7.02, 3.83], [2.14, 2.73, 1.32], [5.87, 4.49, 5.76], [2.89, 6.39, 5.45], [6.79, 1.82, 7.41], [8.84, 9.35, 8.25], [7.16, 4.21, 2.38]], "O": [[10.58, 10.32, 7.89], [9.5, 0.88, 5.61], [6.3, 8.0, 2.05], [5.59, 5.22, 1.54], [5.14, 5.59, 9.53], [0.72, 9.98, 4.82], [8.52, 0.86, 3.07], [4.05, 1.89, 5.69], [2.15, 4.45, 5.91], [8.74, 5.93, 2.19], [5.85, 3.65, 7.86], [1.26, 8.93, 1.7], [4.64, 8.97, 7.26], [2.24, 7.64, 9.59], [1.97, 4.19, 2.92], [7.53, 0.3, 8.73], [9.27, 8.77, 4.19], [1.04, 2.1, 5.1], [0.23, 0.47, 2.38], [9.41, 0.75, 0.19], [4.77, 8.63, 10.38], [0.26, 2.93, 0.49], [2.99, 1.61, 2.95], [10.09, 8.53, 9.85], [3.14, 3.03, 8.42], [5.96, 2.43, 2.76], [3.47, 6.88, 1.04], [4.29, 4.29, 4.31], [6.17, 10.37, 3.08], [3.69, 9.84, 4.63], [8.21, 2.88, 8.94], [0.81, 2.1, 8.06], [6.46, 8.13, 4.89], [1.3, 6.83, 3.94], [4.66, 6.1, 6.53], [4.7, 0.74, 8.33], [3.81, 9.79, 1.95], [7.05, 8.39, 8.22], [1.06, 4.86, 8.84], [4.03, 7.06, 3.8], [2.33, 10.64, 7.22], [1.65, 7.7, 6.48], [7.31, 6.74, 10.4], [3.33, 1.44, 0.21], [9.84, 3.49, 3.28], [9.89, 7.92, 7.04], [6.27, 0.29, 6.04], [1.63, 10.19, 10.12], [7.0, 5.2, 4.17], [9.22, 5.46, 9.21], [6.52, 0.02, 0.45], [7.3, 5.94, 6.97], [0.35, 6.03, 0.94], [8.21, 3.01, 1.0], [5.79, 2.51, 10.57], [10.15, 3.98, 6.95], [3.23, 4.24, 0.34], [9.68, 6.17, 4.92], [7.42, 2.85, 5.62], [8.93, 8.95, 1.42]], "Sn": [[0.11, 7.92, 5.15], [10.58, 9.87, 0.6], [9.75, 2.05, 1.85], [2.81, 2.97, 4.57], [4.23, 0.02, 6.37], [0.61, 0.7, 6.48], [7.59, 1.59, 10.39], [5.5, 6.87, 0.4], [2.86, 8.77, 0.42], [4.54, 3.67, 9.59], [5.97, 7.56, 6.74], [4.99, 8.75, 3.51]]}}, "density": {"method": "The volume that VASP's r²SCAN+rVV10 gave after the learned potential's quench.", "known_error": "It was 4% from the measured density (root mean square) in 45 oxide glasses and dense films.", "g_per_cm3": 6.69}, "thermal_conductivity": {"method": "Calculated by the harmonic theory of Allen and Feldman, in r²SCAN+rVV10 without spin, by our plane-wave PAW DFT code. That relaxed the cell's atoms again at its volume, to 0.003 eV/Å, and found its force constants by perturbation theory, at 500 eV and Γ. They were interpolated to 4×4×4 wavevectors, with the long-ranged forces of the Born charges. A mode's diffusivity sums its couplings to the others by the heat flux, and we gave that sum's delta function a Gaussian's standard deviation of 1.1 meV, which is four spacings of the lower half of the modes. The modes have Bose–Einstein statistics, and the structure is frozen at every temperature. Anharmonicity, the long free paths of sound waves, any electrons' heat and a film's interfaces are left out.", "known_error": "It usually reads low, and it failed its check on films. For about 55 bulk oxide glasses at room temperature, it gave a median 0.8 of the measured value, and 0.65 to 1.1 for eight in ten. About a quarter of those were measured as diffusivities, which we multiplied by our own heat capacities. For 19 oxide and nitride films the median was 0.8 too, but that range was 0.5 to 1.6, and it predicted the changes between one laboratory's films no better than assuming none. In–Zn and In–Ga–Zn oxides read 0.45 to 0.75, and no oxide of Hf or Zr could be checked. Other temperatures are nearly unchecked, and the cold values can be much lower still, as Si₃N₄'s was at 100 K.", "cautions": ["Some of these results are doubtful; see the notes after them."], "at_300_k_w_per_m_k": 0.782, "along_x_y_and_z_at_300_k_w_per_m_k": [0.8, 0.771, 0.775], "by_temperature_w_per_m_k": {"100 K": 0.435, "150 K": 0.574, "200 K": 0.67, "250 K": 0.736, "300 K": 0.782, "400 K": 0.837, "500 K": 0.867, "600 K": 0.884}, "notes_on_the_results": {"cautions": ["In this cell, the Bragg reflections are near or over our limit for a glass, so there may be some crystalline order."]}}, "dielectric_response": {"method": "Perturbation theory in r²SCAN+rVV10 by our DFT code, on a shifted 2×2×2 mesh, with the ions' part from the harmonic modes at Γ. One soft mode can dominate that part in a cell.", "known_error": "These weren't themselves checked against measurements. In 356 oxide cells both constants were a median 2% above those of a method in VASP, whose static constant erred by about 25% against measured oxides. That one was 1.6 to 1.8 times too high for five of nine films with much La or Zr, and only 0.4 to 0.6 of the four highest measured constants, those of Nb₂O₅, SrTa₂O₆, LaLuO₃ and a bismuth borate.", "electronic_dielectric_constant": 4.31, "static_dielectric_constant": 17.6, "mean_born_charges_e": {"Ga": 2.98, "In": 3.31, "O": -2.11, "Sn": 4.0}}, "run_times": ["r²SCAN+rVV10 relaxation, perturbation theory with a field and Allen–Feldman sums in our DFT code (96 atoms): 521 s on 16 vCPUs (AMD EPYC)."]}